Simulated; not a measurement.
{"formula": "AgCrSe2", "space_group": "R3m", "property": "surface energy and band edges", "of": {"face": "(1 0 -1 7)", "terminations": ["half a plane of Se, with half a plane of Ag at 0.18 Å, half a plane of Cr at 0.30 Å, half a plane of Se at 0.53 Å and Se at 2.20 Å beneath it as cut", "half a plane of Se, with half a plane of Cr at 0.23 Å, half a plane of Ag at 0.36 Å, half a plane of Se at 0.53 Å and Se at 2.20 Å beneath it as cut"]}, "method": {"name": "r²SCAN on a slab", "program": "dft"}, "notes": ["Those differ slightly, which adds to the error of any difference between the runs, and can by itself fail a check.", "The cut isn't flat, but goes round some atoms.", "The cut breaks 7.8 Ag–Se (2.53 to 2.78 Å) and 5.2 Cr–Se (2.52 to 2.58 Å) bonds per nm², for the two new faces together.", "The slab's two sides differ, so its energy and stress are their means, and any pair of numbers is in the order of the terminations.", "The slab is bare and stoichiometric. A learned potential (PET-OMat) chose its cut and starting positions, from which r²SCAN relaxed it, with its middle held.", "The remaining notes are on the crystal's structure and ground state.", "r²SCAN can choose the wrong magnetic order, or give one to a crystal that really has none."], "caution": "The crystal's structure or ground state is in some doubt; see the notes after the results.", "structure": {"cell": {"a": 3.729, "c": 21.108}, "sites": [["Ag", "3a", 0, 0, 0], ["Cr", "3a", 0, 0, 0.1511], ["Se", "3a", 0, 0, 0.417], ["Se", "3a", 0, 0, 0.8801]], "relaxed_in": "r²SCAN", "starting_structure": "a measured one from the Crystallography Open Database", "slab": {"atoms": 64, "thickness_A": 17.6, "surface_cell": {"a": 3.73, "b": 20.62, "gamma": 90.0}}}, "values": {"mean_surface_energy_J_per_m2": null, "ionisation_energy_eV": null, "electron_affinity_eV": null}, "ground_state": {"method": "r²SCAN", "program": "dft", "energy_above_hull_meV_per_atom": 0, "magnetic_order": "antiferromagnetic"}, "notes_on_the_results": {"notes": ["The slab, or the cell that it's set against, may not have kept the crystal's state of spins and orbitals, since the slab has under a quarter of that cell's gap. More than 3.5 Å below the face, neighbouring atoms move 1.0 Å against each other as the slab relaxes, so it may no longer be a piece of this crystal. So its figures are unreliable, and none is given as a value.", "The remaining notes are on the crystal's structure and ground state.", "Learned potentials relaxed some other structures of this formula and put them higher, and DFT didn't calculate them, so one may still be lower.", "Without a U, the gap in r²SCAN of a compound with moments on an open d shell can be several times too narrow."], "on_the_method": {"known_error": "None applies, since it gives no value."}}, "run_times": {"this_property": ["The learned potential PET-OMat, first guess at the structure, which DFT may not use (8 atoms): 16 s on 4 vCPUs (Intel Xeon).", "The learned potential PET-OMat, screening and relaxations of candidate slabs, 4 runs (at most 96 atoms): from 45 s (1 face) to 3.9 min (12 faces) on 16 vCPUs, summing to 8.0 min.", "r²SCAN single point, 25 runs (spin-polarised): from 22 s (8 atoms, 208 k-points) to 7.0 min (64 atoms, 45 k-points, cell with vacuum) on 16 vCPUs (AMD EPYC), summing to 67 min.", "r²SCAN single point, 4 runs (spin-polarised): from 36 s (8 atoms, 176 k-points) to 4.8 min (8 atoms, 1,440 k-points) on 4 vCPUs, summing to 7.8 min.", "r²SCAN relaxation in a fixed cell, 8 runs (spin-polarised, cell with vacuum): from 32 s (16 atoms, 24 k-points, 4 steps) to 8.4 min (64 atoms, 20 k-points, 8 steps) on 16 vCPUs, summing to 34 min.", "r²SCAN single point with band energies (96 atoms, 8 k-points, bands at 17 k-points, spin-polarised, cell with vacuum): 13 min on 16 vCPUs (AMD EPYC).", "r²SCAN single point with band energies, 2 runs (8 atoms, bands at 1 k-point, spin-polarised): 10 s (49 k-points) and 16 s (128 k-points) on 4 vCPUs (AMD EPYC).", "HSE06 single point with band energies (8 atoms, 49 k-points, bands at 3 k-points, spin-polarised): 42 s on 16 vCPUs (AMD EPYC).", "PBEsol+U single point, 6 runs (8 atoms, 16 k-points, spin-polarised): 3 to 11 s each on 4 vCPUs, summing to 38 s.", "PBEsol+U search for the lowest filling of the orbitals (8 atoms, 16 k-points, spin-polarised, light settings): 5 s on 4 vCPUs (Intel Xeon 6975P-C).", "HSE06 single point with band energies (8 atoms, 49 k-points, bands at 3 k-points, spin-polarised): 1.9 min on 16 vCPUs (AMD EPYC).", "HSE06 single point (64 atoms, 3 k-points, spin-polarised, cell with vacuum): 3.2 h on 32 vCPUs (Intel Xeon).", "HSE06 single point (16 atoms, 24 k-points, spin-polarised, cell with vacuum): 43 min on 16 vCPUs (AMD EPYC).", "Together these used 147 vCPU-hours.", "These runs were for 7 cuts of its faces together."]}}